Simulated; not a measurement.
{"formula": "BaZn(BO3)F", "space_group": "P-6", "property": "core-level shift in X-ray photoemission", "of": {"line": "Zn 2p", "reference": "zinc, in space group 194"}, "method": {"name": "r²SCAN without spin–orbit coupling, with a core electron taken out of one atom in a supercell of 42 atoms, and the valence electrons relaxed (ΔSCF). Our own script subtracts the reference crystal's result", "program": "VASP 6.6.1, with our DFT code and pydefect 0.10.1 for a charged supercell's images", "known_error": "In our tests on 16 lines of oxides with a gap, 11 shifts were 0.4 to 1.5 eV above the measured ones, by 1.1 on average, and the others, which were Ti's and those of the narrow-gap Bi₂O₂Se, were up to 0.8 below them."}, "notes": ["The hole leaves the supercell charged. The screening part includes a correction of +0.85 eV for its periodic images, with the electrons' permittivity of 2.8 to 3.0 that our DFT code gives in r²SCAN.", "Counted from the valence band's top, as the known error's measurements of such crystals are too, a shift tells as much of that top as of the atom's charge. Counted from the Fermi level, as most spectra are, the line would lie higher by up to that top's real distance from the conduction band. The top is r²SCAN's, whose error differs between kinds of state, so a small shift between two crystals with unlike tops may be the functional's.", "A positive shift is a higher binding energy than the reference's. The initial-state part is from the level's depth in the ground state, and the screening part is positive where the hole is screened less well than in the reference. Satellites, vibrations and surfaces are left out.", "The level's depth is from the crystal's own cell, and the screening part from two runs of the supercell with the same settings, with the hole and without. There the hole's atom is a species of its own, and the others may have softer PAW files.", "The reference was calculated at its measured structure.", "The remaining notes are on the crystal's structure and ground state.", "The gap in r²SCAN is typically 20 to 30% too narrow, by our tests."], "values": {"binding_energy_from_the_valence_band_top_eV": 1019.91, "binding_energy_shift_eV": -1.89, "initial_state_part_eV": -4.47, "screening_part_eV": 2.59, "counted_from": "the valence band's top", "reference_counted_from": "the Fermi level"}, "structure": {"cell": {"a": 5.062, "c": 4.294}, "sites": [["Ba", "1a", 0, 0, 0], ["Zn", "1d", "1/3", "2/3", 0.5], ["B", "1f", "2/3", "1/3", 0.5], ["O", "3k", 0.3837, 0.074, 0.5], ["F", "1c", "1/3", "2/3", 0]], "relaxed_in": "r²SCAN", "starting_structure": "a measured one from the Crystallography Open Database"}, "ground_state": {"method": "r²SCAN", "program": "our DFT code", "energy_above_hull_meV_per_atom": 8, "magnetic_order": "none"}, "run_times": {"this_property": ["Our DFT code, r²SCAN DFPT permittivity and Born charges with their ground state (7 atoms, 150 k-points, further k-points of its own for the field's response): 13 s on 4 vCPUs (AMD EPYC).", "pydefect, image-charge correction: 2 s on 4 vCPUs (Intel Xeon).", "Its runs, timed or not, include those on its reference."]}}